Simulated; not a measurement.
{"formula": "CaFe2O2(PO4)2", "space_group": "Fddd", "property": "electric field gradients and quadrupole couplings", "method": {"name": "r²SCAN+U (U = 2.5 eV on Fe)", "program": "dft", "known_error": "In our tests on 74 crystals, none a known magnet or with a U, 83 quadrupole couplings lay typically 10% from the measured ones, but small ones can be far off, and in four salts with nearly degenerate d orbitals Fe's Mössbauer splittings were mostly 1.6 to 3 times too large."}, "notes": ["The gradients are for atoms at rest. Vzz is the tensor's principal value of largest size. A coupling is the size of eQVzz/h, for the isotope's tabulated quadrupole moment Q (Stone, IAEA, INDC(NDS)-0833, 2021). A site's number counts its element's sites in the structure's order.", "The gradients are those of the magnetic state, whose order, uneven filling of the orbitals or slight distortion can give a site a gradient or an asymmetry that the structure's symmetry forbids. Where it makes a site's atoms differ, the largest is given. An NQR line leaves out the hyperfine field of that order, which would split it.", "The remaining notes are on the crystal's structure and ground state.", "r²SCAN+U can choose the wrong magnetic order, or give one to a crystal that really has none."], "caution": "Some of these results are doubtful; see the notes after them.", "values": {"sites": {"Ca": {"Vzz_1e21_V_per_m2": 2.8, "asymmetry": 0.84, "isotope": "43Ca", "quadrupole_coupling_size_MHz": 2.77, "highest_NQR_line_MHz": 0.548}, "Fe": {"Vzz_1e21_V_per_m2": -4.99, "asymmetry": 0.76}, "P": {"Vzz_1e21_V_per_m2": 1.19, "asymmetry": 0.22}, "O1": {"Vzz_1e21_V_per_m2": -14.8, "asymmetry": 0.16, "Vzz_axis": "at 88° to its shortest bond (to Fe)", "isotope": "17O", "quadrupole_coupling_size_MHz": 9.15, "highest_NQR_line_MHz": 2.73}, "O2": {"Vzz_1e21_V_per_m2": 8.84, "asymmetry": 0.27, "Vzz_axis": "at 13° to its shortest bond (to P)", "isotope": "17O", "quadrupole_coupling_size_MHz": 5.47, "highest_NQR_line_MHz": 1.62}, "O3": {"Vzz_1e21_V_per_m2": 8.59, "asymmetry": 0.86, "Vzz_axis": "at 18° to its shortest bond (to P)", "isotope": "17O", "quadrupole_coupling_size_MHz": 5.32, "highest_NQR_line_MHz": 1.44}}}, "structure": {"origin_choice": 2, "cell": {"a": 7.266, "b": 11.534, "c": 15.581}, "sites": [["Ca", "8a", 0.125, 0.125, 0.125], ["Fe", "16d", 0.5, 0.5, 0.5], ["P", "16g", 0.125, 0.125, 0.3323], ["O", "16g", 0.125, 0.125, 0.5495], ["O", "32h", 0.0443, 0.3675, 0.5242], ["O", "32h", 0.109, 0.0178, 0.859]], "relaxed_in": "r²SCAN+U (U = 2.5 eV on Fe)", "starting_structure": "a calculated one from the Alexandria database"}, "ground_state": {"method": "r²SCAN+U", "program": "dft", "energy_above_hull_meV_per_atom": 118, "magnetic_order": "ferromagnetic", "kind_of_order_is_decided_in_this_method": false}, "notes_on_the_results": {"notes": ["By Löwdin's projections, O1's p orbital along the axis of Vzz holds 1.83 electrons, and the two across it 1.48 each on average; O2's p orbital along the axis of Vzz holds 1.57 electrons, and the two across it 1.78 each on average; O3's p orbital along the axis of Vzz holds 1.57 electrons, and the two across it 1.77 each on average. These counts move charge from anions to cations, so they compare only between sites with like neighbours, and to about 0.03 electron. In our tests such counts followed large changes of a gradient, but not always those of about 10%.", "At Ca, Fe and P, a coarser mesh of k-points may change the gradient by up to a quarter, or by 0.04 × 10²¹ V/m² where it is small.", "Where the asymmetry is near 1, Vzz's sign and axis say little.", "The remaining notes are on the crystal's structure and ground state.", "Started from a learned potential's guess instead, DFT relaxes the crystal into another form, with space group Fddd and 11.07 Å³ per atom, which is 65 meV per atom lower, and which the energy above the hull doesn't count.", "The magnetic order is undecided, since the lowest states are too close to rank with confidence.", "The gap depends on the order: in r²SCAN+U and on the same k-points, another state, with opposed spins and no net moment, has a gap of 0.45 eV.", "The electrons with a U may settle in several states, and this is the lowest that a search found in this cell.", "The crystal comes out as a metal with its U, which suits insulators: a U favours moments, and an order of charges or orbitals that would open a gap can be missed."]}, "run_times": {"this_property": ["r²SCAN+U single point with electric field gradients, 2 runs (30 atoms, spin-polarised): 44 s (189 k-points) and 67 s (360 k-points) on 16 vCPUs (AMD EPYC).", "r²SCAN+U single point (30 atoms, 360 k-points, spin-polarised): 93 s on 16 vCPUs (AMD EPYC).", "Together these used 54 vCPU-minutes."]}}